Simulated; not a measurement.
{"formula": "Pd15Bi4Sb", "space_group": "P4/mmm", "property": "Mössbauer parameters", "of": {"nucleus": "121Sb"}, "method": {"name": "r²SCAN", "program": "dft", "known_error": "In our tests its isomer shifts missed 16 measured ones by 0.5 mm/s on average, and its quadrupole couplings missed 83 measured ones of various elements, three of them Sb's, by 10% in the median."}, "notes": ["The parameters are for atoms at rest. Velocities are for the γ ray of 37.13 keV. The coupling is eQVzz, for the ground level's tabulated quadrupole moment Q of −543 mb (Stone, IAEA, INDC(NDS)-0833, 2021).", "The isomer shift is against InSb, from the density at the nucleus by a straight line that is fitted to the measured shifts of 16 sites. In our tests that line put InSb itself at +0.47 mm/s, and not at zero. How well it ranks similar crystals hasn't been tested.", "Spin–orbit coupling is left out, which can move the gradients at and beside Bi and Sb. In our tests it moved some heavy elements' by next to nothing, and Bi's in Bi₂Se₃ by over half."], "structure": {"cell": {"a": 4.086, "c": 20.455}, "sites": [["Pd", "1a", 0, 0, 0], ["Pd", "2e", 0, 0.5, 0.5], ["Pd", "2g", 0, 0, 0.1964], ["Pd", "2g", 0, 0, 0.399], ["Pd", "4i", 0, 0.5, 0.0947], ["Pd", "4i", 0, 0.5, 0.2983], ["Bi", "2h", 0.5, 0.5, 0.1974], ["Bi", "2h", 0.5, 0.5, 0.3992], ["Sb", "1c", 0.5, 0.5, 0]], "relaxed_in": "r²SCAN", "starting_structure": "a calculated one from the Alexandria database"}, "values": {"sites": {"Sb": {"isomer_shift_mm_per_s": 0.75, "quadrupole_coupling_mm_per_s": 0.5, "Vzz_1e21_V_per_m2": -1.14, "asymmetry": 0, "Vzz_axis": "along c"}}}, "ground_state": {"method": "r²SCAN", "program": "dft", "energy_above_hull_meV_per_atom": 40, "magnetic_order": "none"}, "notes_on_the_results": {"notes": ["By Löwdin's projections, Sb's valence shell holds 1.61 s and 3.14 p electrons, of which the p orbital along the axis of Vzz holds 1.05 electrons, and the two across it 1.05 each on average. These counts move charge from anions to cations, so they compare only between sites with like neighbours, and to about 0.03 electron. In our tests an imbalance of under 0.2 electron followed the gradient poorly. In a few test crystals an s electron was worth about −19 mm/s of shift, and a p electron +1."]}, "run_times": {"this_property": ["r²SCAN single point with electric field gradients, 2 runs (20 atoms): 25 s (288 k-points) and 35 s (576 k-points) on 16 vCPUs (Intel Xeon).", "r²SCAN single point (20 atoms, 676 k-points): 35 s on 16 vCPUs (AMD EPYC).", "Together these used 25 vCPU-minutes."]}}